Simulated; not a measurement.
{"formula": "YMnCo3B", "space_group": "P6/mmm", "property": "magnetic ground state among collinear orders", "method": {"name": "r²SCAN", "program": "dft", "known_error": "On metals of V to Ni other than oxides and halides in our tests, it told rightly whether a magnet has a net moment or is an antiferromagnet in 82 of 96, made strong magnets' net moments 14% too large on average, and gave moments to 13 of 22 that have no magnetic order. Its competing phases and elements may have used any of our builds. Put on one zero, their energies agreed within 0.13 meV per atom in nine of ten, but about one magnetic run in fifty ended in another state."}, "notes": ["The moments are spins alone, and a site's is that within a sphere whose radius is about 0.4 of its atom's shortest bond.", "A label such as Y1 counts that element's sites, in the structure's order.", "r²SCAN puts the magnetic metals Cr, Fe and Co too low in energy beside many of their compounds, so one that has been made can seem unstable, most of all where that element is among its competing phases.", "Plain r²SCAN's moments in the antiferromagnetic metals that we tested were about right where the measured ones are large, but 1 to 2 μB too high where those are about 2 μB or less. Plain r²SCAN also gives moments, small or large, to many metals that have no magnetic order."], "caution": "Some of these results are doubtful; see the notes after them.", "values": {"magnetic_order": "antiferromagnetic", "kind_of_order_is_decided_in_this_method": true, "net_moment_μB_per_formula_unit": 0.0, "site_moments_μB": {"Y1": [0.23, -0.23], "Mn": [3.42, -3.42], "Co": [1.38, -1.38]}, "list_of_orders": [{"order": "the ground state's order (spins opposed in none of the Co–Mn pairs at 2.50 Å, all of the Co–Co pairs at 2.81 Å and none at 4.05 Å)", "energy_meV_per_magnetic_atom": -13.8}, {"order": "parallel spins", "energy_meV_per_magnetic_atom": 0}, {"order": "spins opposed in 1/6 of the Co–Mn pairs at 2.50 Å, 2/3 of the Co–Co pairs at 2.81 Å and 1/3 at 4.05 Å (0.6 to 1.1 μB on Co)", "energy_meV_per_magnetic_atom": 37}]}, "structure": {"cell": {"a": 5.094, "c": 6.908}, "sites": [["Y", "1a", 0, 0, 0], ["Y", "1b", 0, 0, 0.5], ["Mn", "2c", "1/3", "2/3", 0], ["Co", "6i", 0.5, 0, 0.294], ["B", "2d", "1/3", "2/3", 0.5]], "relaxed_in": "r²SCAN", "starting_structure": "a calculated one, made by putting other elements into a structure from the Materials Project or the Crystallography Open Database and relaxing it with the learned potential PET-OMat"}, "ground_state": {"method": "r²SCAN", "program": "dft", "energy_above_hull_meV_per_atom": 57}, "notes_on_the_results": {"notes": ["By their coarse meshes of k-points, the list's energies can be several meV off.", "Spins are parallel out to 2.55 Å, and opposed in all of the Co–Co pairs at 2.85 Å and in none of the Mn–Mn pairs at 2.94 Å. The spins form (001) layers 2.0 to 2.8 Å apart, three up and three down.", "This is the lowest state found from 25 collinear starts. The list's distances and energies, per Mn or Co atom, are from rougher runs with fewer k-points, on the structure relaxed from parallel spins. With the two compared states relaxed and with the full k-points, this state lies 15.4 meV per Mn or Co atom below parallel spins. The list leaves out further states, from +53 up."]}}